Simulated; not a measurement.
{"formula": "Y2Pt6B", "space_group": "P-3m1", "property": "electric field gradients and quadrupole couplings", "method": {"name": "r²SCAN", "program": "dft", "known_error": "These runs use's own PAW data, which differ from the ground state's."}, "notes": ["The gradients are for atoms at rest. Vzz is the tensor's principal value of largest size. A coupling is the size of eQVzz/h, for the isotope's tabulated quadrupole moment Q (Stone, IAEA, INDC(NDS)-0833, 2021).", "Spin–orbit coupling is left out, which can move the gradients at and beside Pt. In our tests it moved some heavy elements' by next to nothing, and Bi's in Bi₂Se₃ by over half.", "We haven't compared a gradient at Pt with measurement, so the known error doesn't cover it."], "caution": "Some of these results are doubtful; see the notes after them.", "structure": {"cell": {"a": 5.753, "c": 5.165}, "sites": [["Y", "2d", "1/3", "2/3", 0.2206], ["Pt", "6i", 0.1672, 0.8328, 0.733], ["B", "1a", 0, 0, 0]], "relaxed_in": "r²SCAN", "starting_structure": "a calculated one from the Alexandria database"}, "values": {"sites": {"Y": {"Vzz_1e21_V_per_m2": -1.04, "asymmetry": 0.0}, "Pt": {"Vzz_1e21_V_per_m2": -16.7, "asymmetry": 0.98}, "B": {"Vzz_1e21_V_per_m2": -0.45, "asymmetry": 0.0, "isotope": "11B", "quadrupole_coupling_size_MHz": 0.439, "highest_NQR_line_MHz": 0.22}}}, "ground_state": {"method": "r²SCAN", "program": "dft", "energy_above_hull_meV_per_atom": 53, "magnetic_order": "none"}, "notes_on_the_results": {"notes": ["By Löwdin's projections in the DFT code, Pt's d orbitals hold 9.00 electrons, and dxy + dx²−y² − (dxz + dyz)/2 − dz² is +0.08, with z along the axis of Vzz. These counts move charge from anions to cations, so they compare only between sites with like neighbours, and to about 0.03 electron. A positive imbalance makes Vzz more positive, but uneven p orbitals, which aren't counted, often outweigh it.", "The gradient at Pt is what is left of large parts that cancel.", "At Y and B, a coarser mesh of k-points may change the gradient by up to a quarter, or by 0.04 × 10²¹ V/m² where it is small.", "Where the asymmetry is near 1, Vzz's sign and axis say little.", "The remaining notes are on the crystal's structure and ground state.", "The crystal lies 53 meV per atom above another structure of this formula, one from Alexandria in space group R-3m."]}, "run_times": {"this_property": ["r²SCAN single point with electric field gradients (9 atoms, 3,136 k-points): 2.4 min on 4 vCPUs (Intel Xeon).", "r²SCAN single point with electric field gradients on a coarser k-mesh as a check (9 atoms, 1,440 k-points): 46 s on 4 vCPUs (Intel Xeon).", "r²SCAN single point (9 atoms, 750 k-points): 29 s on 4 vCPUs (Intel Xeon).", "Together these used 14 vCPU-minutes."]}}